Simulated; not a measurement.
{"film": "amorphous In–Ga–Zn oxide (In:Ga:Zn = 5:1:3)", "defect": "two H in an oxygen vacancy", "method": "Plane-wave PAW DFT in VASP 6.6.1, with the potentials In_d, Ga_d_GW, Zn, O and H, at 450 eV, in a periodic amorphous cell of about 72 metal atoms, made self-consistent at the one k-point (¼, ¼, ¼). Each run begins with a rough one in PBEsol, which in a charged cell gives a BRMIX warning, as it starts from neutral atoms. Every run is a single point at a structure that r²SCAN relaxed in our DFT code, in a cell that a learned potential had quenched. A defect's structure is a minimum from a search about one site. It needn't be the lowest there, nor its charge the stable one. The cell has one defect for about 100 O, and a uniform background cancels any charge. Its O are matched to the perfect film's by the least movement, which also names any vacant site, and a distance from the defect is from the nearest of that site and its H. r²SCAN and LAK are meta-GGAs, and HSE06 is a screened hybrid. A shift is a core electron's binding energy, as XPS sees it, less its element's mean in the perfect cell. An initial-state shift has no hole, and is that of the depth of r²SCAN's 1s level, for the metals too. A shift with the hole comes from the cost in total energy of taking an electron from one atom's O 1s, In 3d, Ga 2p or Zn 2p shell and out of the cell, while the valence electrons relax, without spin, and the atoms and the other core electrons are held. That cost less the 1s level's depth is set against its mean over eight O, or two atoms of that metal, drawn at random from the perfect cell, and the difference is added to the initial-state shift. A defect's cell is aligned with the perfect one on the levels of the half of the atoms that lie furthest from the defect. The atoms described are any hydroxyl's O, the nearest metal to any H on metal and, where electrons are trapped, the nearby metal or pair of metals whose spheres gain most s electrons in r²SCAN. Beside an H, those must also match the metals that hold the electrons in our DFT code. If that leaves no O or no metal, the most changed one is added, which is that within 4 Å whose 1s level the defect moves most, up or down. In, Ga and Zn count as bonded to O within 2.65, 2.35 and 2.5 Å, and to H within 2.45, 2.2 and 2.25, and H to O within 1.3.", "film's_making": "The film is modelled by 6 cubic, periodic and stoichiometric cells of 168 atoms, with no surface and no hydrogen of their own. A learned potential cooled each from a melt, at 10 K/ps from 1,900 to 700 K, at no pressure. 2 more of this film's cells were dropped for beginning to crystallise. r²SCAN relaxed the cells to zero pressure, though a cube keeps a shear stress of about 1 GPa, and aged them: it put a vacancy (neutral, and +2) or a proton at each O, or a hydride beside each metal atom, relaxed, undid that and relaxed again, and kept any form that was over 0.04 eV lower with no O–O or metal–metal bond. A wider search can still find lower ones. A sputtered or ALD film isn't made so, and its structure may differ.", "known_errors": "An initial-state shift can have the wrong sign beside a defect: in our first 450 or so defects, r²SCAN's hole added 0.4 to 1.0 eV at a hydroxyl, and took 0.3 to 1.0 eV from a metal with trapped electrons, 0.2 ± 0.1 from a hydride's metal and 0.1 ± 0.2 from an O beside a vacancy. Beside a charged defect that was alone, with no free carriers, the shifts would be roughly 0.2 eV higher for each positive charge and lower for each negative one, which can be 100% of them, and that isn't added. The few drawn atoms leave the zero of the shifts with a hole unsure by about 0.04 eV, or 8% of a shift of 0.5 eV. In five defects' cells, a cutoff of 600 eV or four k-points moved r²SCAN's shifts by at most 0.01 eV, or 2% of their mean size. Between gases, such shifts were within about 5% of those of PySCF with all electrons, though each metal had only two or three gases. No larger cell was tried, and no second code has repeated a film.", "lab_check": "Against hydroxyls' measured O 1s shifts in eight crystalline hydroxides and oxyhydroxides, r²SCAN's were 14% (0.16 eV) off on average, mostly too small, which passes our bar of 25%. LAK's and HSE06's were 12% off. In amorphous InGaZnO₄, ZnGa₂O₄ and ZnAl₂O₄, seven separations of O 1s from a metal's line, less the same in that metal's own oxide, were 92% (0.23 eV) off in r²SCAN, which misses that bar, though the sources themselves scatter by 0.1 to 0.3 eV. The shifts of metal–metal bonds in GaSe and InSe had the right sign and were 33% too small, but are too few for a test. No shift at a vacancy or a hydride was checked.", "series": "XPS shifts: pairs of H in oxygen vacancies in amorphous In–Ga–Zn oxide (In:Ga:Zn = 5:1:3)", "cell": {"name": "cell 6, site 143", "atoms_with_no_defect": "In40 Ga8 Zn24 O96", "side_Å": 12.89, "film's_density_g/cm³": 6.31}, "charge": "+2", "hydrogen_is": "one H on metal and a hydroxyl", "metals_about_the_vacant_site_in_the_perfect_film": "In2Zn2", "atoms_within_4_Å_of_the_defect_or_described_below,_by_their_numbers_in_this_cell,_xyz_in_Å": "the vacant site: -0.08 -0.29 0.24; H 167: 0.00 0.00 0.00; H 168: 1.76 0.34 2.51; O 83: 1.41 1.30 2.60; O 125: 2.23 -1.13 2.46; In 39: -0.36 1.38 1.19; Zn 64: -0.32 -0.61 -1.84; Zn 55: -2.23 -0.94 0.24; O 133: 4.17 0.62 3.25; In 14: 0.36 1.06 4.57; O 90: -1.51 -1.79 1.83; In 19: 0.56 -2.22 1.93; In 0: 3.08 2.49 3.48; In 27: 4.10 -0.39 1.31; O 142: -2.62 0.99 0.37; O 141: -1.64 -2.01 -1.42; In 34: 3.29 -1.23 4.38; O 96: -0.83 1.07 -2.59; O 162: -1.20 0.78 3.02; O 74: 0.61 2.99 -0.04; O 147: 2.89 -1.03 -0.28; O 103: 0.69 -3.29 0.09; O 161: 1.15 -1.86 -2.28; O 113: 1.47 -0.61 5.52; Zn 69: -0.37 2.78 -1.75; O 159: 2.19 2.03 5.34; O 123: 4.36 1.59 0.38; O 120: 2.30 1.82 -2.07; O 91: 3.01 3.70 1.81; O 128: -0.28 -2.24 4.10; In 23: 2.94 -0.16 -2.17; Ga 47: -1.61 -0.97 3.56; In 5: 2.68 2.82 -0.24; O 164: -1.06 3.20 1.85; In 13: -3.27 1.31 -1.64; In 12: -0.29 -3.59 -1.84; In 15: 2.58 -3.04 -0.84", "atoms": [{"line": "O 1s of atom 83", "is": "a hydroxyl's O", "neighbours_(and_how_many_O_each_metal_has)": "In at 2.24 Å (5 O), In at 2.25 Å (6 O), In at 2.26 Å (5 O); H at 1.023 Å", "from_the_defect_Å": 1.02, "in_the_perfect_film": "In at 2.08 Å (5 O), In at 2.09 Å (5 O), In at 2.10 Å (6 O)", "moved_from_there_Å": 0.18, "initial-state_shift_in_r²SCAN_eV": 0.66, "of_which_the_change_from_the_perfect_film_eV": 1.19, "shift_with_the_hole_eV": {"r²SCAN": 1.1, "LAK": 1.24, "HSE06": 1.12}}, {"line": "In 3d of atom 39", "is": "the nearest metal to an H on metal", "neighbours": "O at 2.06, 2.11, 2.24, 2.26 and 2.44 Å; H at 1.86 Å; nearest metal Zn at 3.13 Å", "from_the_defect_Å": 1.86, "in_the_perfect_film": "O at 2.06, 2.08, 2.08, 2.15 and 2.22 Å; nearest metal Zn at 3.20 Å", "moved_from_there_Å": 0.31, "initial-state_shift_in_r²SCAN_eV": 0.34, "of_which_the_change_from_the_perfect_film_eV": 0.67, "shift_with_the_hole_eV": {"r²SCAN": 0.17, "LAK": 0.17, "HSE06": 0.18}}], "other_atoms_within_4_Å": {"columns": "the atom (and its neighbours), its distance from the defect in Å, its initial-state shift in r²SCAN, and the change in that from the perfect film, in eV", "rows": ["O 125 (In3, was In4) 1.54 0.04 0.19", "Zn 64 (3 O and 1 H, was 4 O) 1.97 1.11 0.77", "Zn 55 (4 O, was 5 O) 2.25 0.25 0.37", "O 133 (In3Zn) 2.53 0.33 0.04", "In 14 (6 O) 2.60 0.05 0.26", "O 90 (InGaZn2) 2.61 0.52 0.33", "In 19 (5 O) 2.64 0.50 0.12", "In 0 (5 O) 2.70 0.03 0.20", "In 27 (5 O) 2.73 0.30 0.13", "O 142 (In3Zn, was In2Zn) 2.82 0.36 0.39", "O 141 (In2Zn2) 2.85 0.34 0.41", "In 34 (6 O) 2.88 0.24 0.08", "O 96 (InGaZn2, was GaZn2) 2.92 0.70 0.24", "O 162 (In3Ga) 3.04 -0.15 0.16", "O 74 (In2Zn2) 3.05 0.41 -0.01", "O 147 (In3) 3.08 -0.28 0.07", "O 103 (In4) 3.09 0.36 0.15", "O 161 (In4Zn) 3.16 0.49 0.13", "O 113 (In3Ga) 3.17 0.04 0.09", "Zn 69 (4 O) 3.31 0.19 0.00", "O 159 (In3Zn, was In4Zn) 3.33 -0.01 0.19", "O 123 (In2Zn2) 3.58 -0.01 0.04", "O 120 (In2Zn) 3.59 -0.05 0.06", "O 91 (In2Zn2) 3.65 0.01 0.07", "O 128 (In2Ga2, was InGa2) 3.65 0.01 0.28", "In 23 (5 O) 3.66 0.05 -0.01", "Ga 47 (5 O) 3.73 -0.11 0.15", "In 5 (5 O) 3.82 0.07 -0.01", "O 164 (In2Zn2) 3.85 -0.20 0.07", "In 13 (6 O, was 5 O) 3.89 0.28 0.10", "In 12 (5 O) 3.90 0.30 0.15", "In 15 (6 O) 3.97 -0.12 0.08"]}, "initial-state_shifts_in_r²SCAN_of_the_cell's_94_O_other_than_a_hydroxyl's": {"mean_change_from_the_perfect_film_of_the_18_within_4_Å_eV": 0.16, "greatest_eV": {"here": 0.7, "at_the_same_sites_in_the_perfect_film": 0.65}, "number_over_+0.8_eV": {"here": 0, "at_the_same_sites_in_the_perfect_film": 0}}, "rough_addition_to_the_shifts_beside_the_defect_if_it_were_alone,_with_no_background_or_free_carriers,_as_a_point_charge_in_the_film's_calculated_static_permittivity_eV": 0.37, "mean_seconds_for_one_hole_on_16_vCPUs,_with_the_last_two_starting_from_r²SCAN's_orbitals": {"the start in PBEsol": 238, "r²SCAN": 391, "LAK": 446, "HSE06": 2270}, "run_times": ["r²SCAN ground state, with core levels and field gradients, in VASP, 2 runs (168 to 169 atoms): 584 to 766 s each on 16 vCPUs (AMD EPYC, Intel Xeon).", "single points with a core hole in r²SCAN, then LAK, then HSE06, in VASP, 2 runs (169 atoms): 3,081 to 3,614 s each on 16 vCPUs (AMD EPYC, Intel Xeon).", "LAK ground state, with core levels and field gradients, in VASP (169 atoms): 1,054 s on 16 vCPUs (AMD EPYC).", "HSE06 ground state, with core levels and field gradients, in VASP (169 atoms): 2,612 s on 16 vCPUs (Intel Xeon)."]}